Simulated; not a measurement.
{"formula": "Hg2Cd2ZnSe5", "space_group": "I-4m2", "property": "quasiparticle band gap", "method": {"name": "G₀W₀ from HSE06, without phonons or spin–orbit coupling, but for the values that name the coupling", "program": "dft", "known_error": "In our tests on six crystals whose gaps in r²SCAN are too narrow to start from, G₀W₀ from HSE06 without spin–orbit coupling was 0.1 to 0.5 eV wider than the measured gap."}, "notes": ["For the gap with spin–orbit coupling, each band edge is moved as the coupling moves it in r²SCAN.", "The DFT code gives the quasiparticle levels, and our own scripts extrapolate them in plane waves and k-points and interpolate them onto a denser mesh of k-points."], "values": {"band_gap_eV": 1.06, "gap_type": "direct", "valence_top_at": "Γ", "conduction_bottom_at": "Γ", "least_direct_gap_eV": 1.06, "numerical_error_eV": 0.07, "quasiparticle_weight_at_valence_top": 0.75, "quasiparticle_weight_at_conduction_bottom": 0.78, "gap_between_the_same_states_in_HSE06_eV": 0.78, "gap_between_the_same_states_with_bare_exchange_eV": 5.7, "band_gap_with_spin_orbit_eV": 0.97, "least_direct_gap_with_spin_orbit_eV": 0.97}, "structure": {"cell": {"a": 4.239, "c": 30.427}, "sites": [["Hg", "4e", 0, 0, 0.1977], ["Cd", "4e", 0, 0, 0.406], ["Zn", "2a", 0, 0, 0], ["Se", "2c", 0, 0.5, 0.25], ["Se", "4f", 0, 0.5, 0.0424], ["Se", "4f", 0, 0.5, 0.6452]], "relaxed_in": "r²SCAN+rVV10", "starting_structure": "a calculated one, made by putting other elements into a structure from the Materials Project or the Crystallography Open Database and relaxing it with the learned potential PET-OMat"}, "ground_state": {"method": "r²SCAN+rVV10", "program": "dft", "energy_above_hull_meV_per_atom": 23, "band_gap_eV": 0.28, "band_gap_with_spin_orbit_eV": 0.19, "magnetic_order": "none"}, "notes_on_the_results": {"notes": ["On 49 k-points, with the screening and the empty bands cut off at 100 eV, G₀W₀'s gap is an unconverged 0.91 eV. Extrapolating the mesh, from 25 and 49 points, changes that by +0.06 eV. Extrapolating the basis, by runs with harder PAW files and cutoffs of up to 260 eV on a coarser mesh, and by a remainder that is fitted to higher cutoffs in small cells, changes it by +0.08 eV. The numerical error is about ±0.07 eV, mostly from the k-mesh.", "With the coupling, r²SCAN's least direct gap is 0.23 eV. Its bands are taken not to be inverted, since the states on the gap's two sides don't exchange their weights on the elements."]}, "run_times": {"this_property": ["G₀W₀@HSE06 quasiparticle energies with their ground state, 4 runs (10 atoms): from 37 s (2×2×2 k-mesh, 758 bands, 105 eV screening cutoff) to 1.7 min (49 k-points, 707 bands, 100 eV screening cutoff) on 16 vCPUs (AMD EPYC), summing to 4.1 min.", "G₀W₀@HSE06 quasiparticle energies with their ground state (10 atoms, 2×2×2 k-mesh, 707 bands, 100 eV screening cutoff): 45 s on 4 vCPUs (AMD EPYC).", "G₀W₀@HSE06 quasiparticle energies with their ground state (10 atoms, 2×2×2 k-mesh, 2,693 bands, 260 eV screening cutoff): 62 s on 60 vCPUs (Intel Xeon).", "r²SCAN+rVV10 single point with band energies (10 atoms, 81 k-points, bands at 9 k-points): 13 s on 4 vCPUs (AMD EPYC).", "r²SCAN single point, 2 runs (10 atoms): 13 s (49 k-points) and 24 s (243 k-points) on 4 vCPUs (AMD EPYC).", "r²SCAN single point with band energies, 4 runs (10 atoms, 81 k-points): from 18 s (bands at 3 k-points) to 37 s (bands at 60 k-points) on 4 vCPUs, summing to 1.7 min.", "r²SCAN+SOC single point with band energies, 2 runs (10 atoms, 81 k-points): 22 s (bands at 7 k-points) and 37 s (with a search for the band edges over many further k-points) on 16 vCPUs (AMD EPYC).", "Together these used 2.6 vCPU-hours."]}}